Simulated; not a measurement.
{"formula": "MnSn3S6", "space_group": "P2_1/m", "property": "altermagnetism and spin splitting", "method": {"name": "r²SCAN", "program": "dft", "known_error": "Its classing of a given order agreed with a second analysis for all 137 antiferromagnets in our tests, so it is as sure as the calculated order and structure."}, "notes": ["These values belong to the calculated collinear order, which may well not be the real one, and another order would have others.", "The values leave out spin–orbit coupling.", "The remaining notes are on the crystal's structure and ground state.", "r²SCAN can choose the wrong magnetic order, or give one to a crystal that really has none."], "caution": "The crystal's structure or ground state is in some doubt; see the notes after the results.", "structure": {"cell": {"a": 9.229, "b": 3.765, "c": 12.964, "beta": 94.99}, "sites": [["Mn", "2e", 0.044, 0.25, 0.1356], ["Sn", "2e", 0.127, 0.25, 0.6021], ["Sn", "2e", 0.3906, 0.25, 0.377], ["Sn", "2e", 0.6636, 0.25, 0.9606], ["S", "2e", 0.1565, 0.25, 0.9636], ["S", "2e", 0.4091, 0.25, 0.5942], ["S", "2e", 0.5085, 0.25, 0.1168], ["S", "2e", 0.8002, 0.25, 0.8027], ["S", "2e", 0.8561, 0.25, 0.5416], ["S", "2e", 0.8666, 0.25, 0.2699]], "relaxed_in": "r²SCAN", "starting_structure": "a calculated one from the Alexandria database"}, "values": {"is_altermagnet": false, "largest_spin_moment_within_a_sphere_μB": 4.2}, "ground_state": {"method": "r²SCAN", "program": "dft", "energy_above_hull_meV_per_atom": 56, "magnetic_order": "antiferromagnetic"}, "notes_on_the_results": {"notes": ["In the calculated order, spins are opposed in all of the Mn–Mn pairs at 3.76 Å and in half at 4.01 Å. The real crystal's pattern can be another.", "It isn't an altermagnet, since a translation takes one spin's atoms to the other's, which makes the two spins' bands the same at every k-point. None of the orders that were searched is one.", "The remaining notes are on the crystal's structure and ground state.", "The crystal's relaxation moved far from the starting structure.", "In its magnetic order, a distortion shifts atoms by up to 0.03 Å, which is averaged out in the structure that is given.", "Without a U, the gap in r²SCAN of a compound with moments on an open d shell can be several times too narrow."]}}